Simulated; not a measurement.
{"formula": "LiTlPdO4", "space_group": "Imma", "property": "refractive index and optical absorption", "method": {"name": "r²SCAN by independent particles, moved to HSE06's gap, without excitons, local fields, phonons or spin–orbit coupling", "program": "dft", "known_error": "In our tests on 54 crystals with direct gaps over 1.2 eV, it missed the refractive index measured below the gap by 3% on average, while Abbe numbers were about a quarter too high, and absorption near the edge was often only half the measured."}, "notes": ["If p, d or f levels of Tl form a band edge, spin–orbit coupling mixes them, which can brighten a weak or forbidden transition, though not one that parity forbids, and can shrink the spread between polarisations.", "The onsets share the error of HSE06's gap. We have no test on such crystals, and in our tests on nine compounds of Pd, Pt or Ir without moments, none an oxide, fluoride or chloride, HSE06 missed the measured gap by 0.3 eV on average, either way.", "The remaining notes are on the crystal's structure and ground state.", "In our tests on compounds of Rh, Ir, Pd, Pt or Au with oxygen or a halogen, the gap in r²SCAN was typically 30 to 50% narrower than HSE06's, which may itself be too wide."], "caution": "Some of these results are doubtful; see the notes after them.", "structure": {"cell": {"a": 6.088, "b": 6.641, "c": 9.099}, "sites": [["Li", "4e", 0, 0.25, 0.5896], ["Tl", "4a", 0, 0, 0], ["Pd", "4c", 0.25, 0.25, 0.25], ["O", "8h", 0, 0.0493, 0.2517], ["O", "8i", 0.2451, 0.25, 0.0296]], "relaxed_in": "r²SCAN", "starting_structure": "a calculated one from the Alexandria database"}, "values": {"refractive_index_at_long_wavelengths": 2.34, "electronic_permittivity": 5.49, "refractive_index_at_589_nm": 2.49, "refractive_index_at_589_nm_by_polarisation": {"along a": 2.6, "along b": 2.42, "along c": 2.45}, "birefringence_at_long_wavelengths": 0.148, "birefringence_at_589_nm": 0.179, "abbe_number": null, "onset_of_direct_absorption_at_1_per_μm_eV": 3.11, "onset_above_band_gap_eV": 0.7, "onset_of_direct_absorption_at_10_per_μm_eV": 3.54, "direct_absorption_at_589_nm_per_μm": 0, "efficiency_of_an_ideal_solar_cell_0.5_μm_thick_by_direct_absorption_percent": 2.6}, "ground_state": {"method": "r²SCAN", "program": "dft", "energy_above_hull_meV_per_atom": 78, "magnetic_order": "none"}, "notes_on_the_results": {"notes": ["Every transition is moved up by 1.00 eV, which makes the least direct gap 2.85 eV, as in HSE06. The band gap in HSE06 is 2.41 eV, and without phonons nothing is absorbed between the two.", "The transition across r²SCAN's least direct gap, at Γ, is forbidden or nearly so: its Kane energy 2|p|²/m is under 0.01 eV. The first transition at that point whose mean Kane energy is 1 eV or more lies 1.51 eV higher.", "Some polarisation reaches 1 per μm at 3.06 eV, and at 3.20 eV all of them do, a spread of 0.13 eV. By axis, it is first reached at 3.06 eV along a, 3.16 eV along b and 3.20 eV along c. In between, the strongest absorption falls back to 1.7 per μm, at 3.19 eV.", "Up to 10 eV, the mean ε₂, smoothed by 0.1 eV, has peaks of 10 at 5.3 eV and 10 at 5.9 eV.", "The mean index rises by 0.1288 from 656 to 486 nm, for an Abbe number of 11.6, which doesn't count, since with phonons the crystal would absorb some of that light across its indirect gap.", "Sunlight (AM1.5G) offers 7.4 mA/cm² above the band gap of 2.41 eV, of which a film 500 nm thick on a mirror, with no reflection at its front, absorbs 1.4 by direct transitions. With only the radiative loss of a perfect absorber with that gap, a film's efficiency would be 2.6%. With so indirect a gap a real film also absorbs with a phonon's help, as silicon does, and could be far more efficient."]}, "run_times": {"this_property": ["HSE06 single point with band energies (14 atoms, 75 k-points, bands at 6 k-points): 35 s on 16 vCPUs (Intel Xeon).", "r²SCAN single point with independent-particle optics (14 atoms, 108 k-points, 54-point k-mesh for the optics, 109 bands, k·p interpolation between the k-points): 96 s on 4 vCPUs (Intel Xeon).", "r²SCAN single point with independent-particle optics (14 atoms, 108 k-points, 1 k-point for the optics, 31 empty bands): 23 s on 4 vCPUs (Intel Xeon).", "Together these used 17 vCPU-minutes."]}}